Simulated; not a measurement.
{"step": "SiH2Cl* → SiH2* + Cl*", "face": "Ru(0001)", "about": "Part of a network of reactions for the thermal atomic layer deposition of Ru on itself. The slab was cut from the crystal at rev-vdW-DF2's lattice (a = 2.711, c = 4.276 Å), and is 6.4 Å thick, with its lowest 50% of atoms held. In rev-vdW-DF2's tests of this slab with Cl, CO and an adatom, a finer k-mesh than the energies' moved an energy of adsorption by up to 0.01 eV (0.5%), a wider cell (where the site was the same) by 0.01 eV (0.6%), and more held layers by 0.07 eV (3.3%), where the percentages are of those energies' mean size.", "method": "Plane-wave PAW DFT in our DFT code. rev-vdW-DF2 made the structures and vibrations, from starts that learned potentials proposed, and r²SCAN+rVV10, optB88-vdW and RPBE are single points on those structures. optB88-vdW is close kin to rev-vdW-DF2, so their agreement shows little, and RPBE has no dispersion, so it binds large fragments too weakly. A star marks what is adsorbed. Each fragment is alone in its cell on a clean face, where a film that grows is crowded and rough. Energies are electronic, with no zero-point energy unless they say so. The slab is Ru64, with its lowest 32 atoms held, in a cell of 1.02 nm² by 22.5 Å, with a dipole correction. Its k-mesh is 2×2 shifted for structures and 3×3 shifted for energies, which are extrapolated from a Gaussian smearing of 0.2 eV. Each energy had a search for lower electronic states. rev-vdW-DF2's also tested for a magnet, and the other methods have spin only where it found one. Wavenumbers are with the slab held still, so by the reduced mass the stretch of a bond to one of its atoms is too low, by up to about half where that atom is much the lighter. Reactants and products are each at their lowest found, and apart, from runs that aren't among those timed here. Atoms count as bonded within 1.22 times the sum of their covalent radii plus 0.1 Å, and hollows of different stacking aren't told apart.", "search": "The learned potential PET-MAD began 18 scans and 40 guesses with the bonds half made, and refined the lowest, which it also tried at 24 other places. Another learned potential climbed from 32 copies of the lowest tops. DFT tried 4 of the lowest paths, and a lower one may exist. Moves between sites and conformers are taken to be faster than the step. One calculator jumped between all these structures, which is the likely cause of any warning on its trajectory's energy.", "known_errors": ["Against 15 barriers of small molecules on Ru, Rh, Ir and NiAl, derived from measurements (three are those of functionals that match molecular beams, one of them RPBE), the mean absolute error was 0.41 eV (46% of the mean size) in rev-vdW-DF2, 0.50 (55%) in r²SCAN+rVV10, 0.35 (39%) in optB88-vdW and 0.16 (18%) in RPBE. On average rev-vdW-DF2 put the 7 from the gas 0.56 eV (77%) too low, the 5 splittings on the surface 0.29 eV (31%) too low and the 3 recombinations 0.28 eV (22%) too high. In rev-vdW-DF2, 29 differences between them of over 0.2 eV (0.87 on average) were 58% off, and 86% had the right sign. So rev-vdW-DF2 missed our pass mark (0.2 eV and 25%, with differences under 50% off and 85% right in sign). RPBE met it. Trends between faces are barely tested. No measured case had a halogen, a precursor or a large ligand, or was on Mo or a silicide.", "A random 162 steps were searched again on PET-MAD alone, about three times as hard and from another seed. In rev-vdW-DF2 its top was over 0.1 eV lower (about 14% of a typical barrier) in 24, and that much higher in 11. Only 10 of the lower ones were converged saddles that lead to the products, and those were at most 0.5 eV lower.", "As a test of the program alone, VASP made r²SCAN+rVV10 single points on the same structures for 1099 steps of smaller fragments without spin. Its barriers differed from our DFT code's by a mean 0.004 eV (0.6% of their mean size), and by at most 0.03."], "outcome": "The top is a saddle that was converged on DFT's forces, with a negative curvature along its mode. DFT relaxations from its two sides gave the structures before and after it. Those could stop at 0.05 eV/Å, so either may be a shelf and no true minimum.", "top_above_the_reactants_eV": {"rev-vdW-DF2": 0.29, "r²SCAN+rVV10": 0.32, "optB88-vdW": 0.25, "RPBE": 0.5, "range": "0.25 eV, 74% of their mean size (0.07 eV without RPBE)"}, "reaction_energy_eV": {"rev-vdW-DF2": -0.56, "r²SCAN+rVV10": -0.59, "optB88-vdW": -0.55, "RPBE": -0.24, "range": "0.35 eV, 72% of their mean size (0.04 eV without RPBE)", "signs": "agree"}, "rates": {"about": "By transition-state theory, at kT/h over the highest in free energy of the top and the two sides, with no tunnelling, diffusion or count of equivalent paths. Where two fragments meet, a constant is per site, and is to be multiplied by both coverages. The adsorbate's atoms vibrate harmonically on a rigid slab, with imaginary modes and those under 50 cm⁻¹ raised to that, which understates the entropy of what is loosely bound.", "°C": [200, 300, 400], "forward": {"rev-vdW-DF2_zero_point_change_to_the_top_eV": 0.02, "rev-vdW-DF2_prefactor_over_the_top_at_300_°C_per_s": "3.0e+12", "log10_rate_constant_per_s": {"rev-vdW-DF2": [9.2, 9.8, 10.2], "r²SCAN+rVV10": [8.9, 9.5, 10.0], "optB88-vdW": [9.6, 10.1, 10.5], "RPBE": [7.0, 8.0, 8.6], "range": [2.6, 2.1, 1.9], "range_without_RPBE": [0.7, 0.6, 0.5]}}, "backward": {"rev-vdW-DF2_zero_point_change_to_the_top_eV": -0.01, "rev-vdW-DF2_prefactor_over_the_top_at_300_°C_per_s": "9.6e+12", "log10_rate_constant_per_s": {"rev-vdW-DF2": [4.0, 5.6, 6.7], "r²SCAN+rVV10": [3.4, 5.1, 6.3], "optB88-vdW": [4.5, 6.0, 7.0], "RPBE": [5.2, 6.6, 7.5], "range": [1.8, 1.5, 1.2], "range_without_RPBE": [1.1, 0.9, 0.7]}}}, "in_rev-vdW-DF2": {"apart": {"SiH2Cl*": "Si to 3 Ru; H to 1 Ru (×2)", "Cl*": "Cl to 3 Ru", "SiH2*": "Si to 3 Ru; H to 1 Ru"}, "along_the_path": {"before": {"eV_against_the_top_on_the_structures_mesh": -0.09, "parting_Si1–Cl4_Å": 2.24, "bonded": "Si to 3 Ru; H to 1 Ru; Cl to 1 Ru"}, "top": {"eV_against_the_top_on_the_structures_mesh": 0.0, "parting_Si1–Cl4_Å": 2.49, "bonded": "Si to 3 Ru; H to 1 Ru; Cl to 1 Ru"}, "after": {"eV_against_the_top_on_the_structures_mesh": -0.66, "parting_Si1–Cl4_Å": 3.44, "bonded": "Si to 3 Ru; H to 1 Ru; Cl to 3 Ru"}}, "at_the_top": {"bonds_to_the_slab_Å": {"Si1–Ru(s)": [2.33, 2.36, 2.6], "H3–Ru(s)": [1.69], "Cl4–Ru(s)": [2.42]}, "own_bonds_Å": {"Si1–H2": 1.49, "Si1–H3": 1.85, "Si1–Cl4": 2.49}, "bader_charge_e": 0.01, "bader_charges_e": {"Si1": 1.43, "H2": -0.6, "H3": -0.29, "Cl4": -0.53}, "work_function_eV": {"clean": 5.3, "with_it": 5.13}, "d_band_centre_of_the_bonded_atoms_when_clean_eV": -1.46, "largest_move_of_a_slab_atom_Å": 0.12, "wavenumbers_cm-1": "104i 44 138 217 247 334 361 475 649 689 1728 2138", "structure_Å": "Si1 0.00 0.00 1.84; H2 -0.27 0.09 3.30; H3 0.44 1.80 1.74; Cl4 2.26 -0.88 2.40; Ru(s) -1.15 -0.94 0.04; Ru(s) 1.67 -0.91 0.05; Ru(s) 0.28 1.55 0.08"}}, "run_times": ["a search for a fragment's poses with the learned potential PET-MAD (68 atoms): 245 s on 16 vCPUs (Intel Xeon).", "a search for a step's saddles with the learned potential PET-MAD (68 atoms): 695 s on 16 vCPUs (Intel Xeon).", "rev-vdW-DF2 search for a saddle and its ends in our DFT code, with the learned potential PET-MAD choosing the steps, 2 runs (68 atoms): 679 to 764 s each on 16 vCPUs (AMD EPYC, Intel Xeon).", "rev-vdW-DF2 relaxation of a slab in our DFT code (64 atoms): 29 s on 16 vCPUs (AMD EPYC).", "rev-vdW-DF2 single point on a slab in our DFT code, with a search for lower electronic states, 3 runs (64 to 68 atoms): 16 to 310 s each on 16 vCPUs (AMD EPYC).", "r²SCAN+rVV10 single point on a slab in our DFT code, with a search for lower electronic states, 2 runs (64 to 68 atoms): 120 to 130 s each on 16 vCPUs (AMD EPYC).", "optB88-vdW single point on a slab in our DFT code, with a search for lower electronic states, 2 runs (64 to 68 atoms): 32 to 44 s each on 16 vCPUs (AMD EPYC).", "RPBE single point on a slab in our DFT code, with a search for lower electronic states, 2 runs (64 to 68 atoms): 24 to 35 s each on 16 vCPUs (AMD EPYC).", "searches for saddles and their ends with a learned potential, and not DFT (68 atoms): 12 s on one shared H100.", "rev-vdW-DF2 force constants of an adsorbate by finite differences in our DFT code (68 atoms): 659 s on 16 vCPUs (Intel Xeon)."]}